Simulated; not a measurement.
{"series": "Capture at the (0/-1) level of Ti_Ga in β-Ga₂O₃, alone and with a neighbouring defect", "what_changes": "the neighbour", "about": "These values are gathered from the members' own records, and the series may have further members that aren't given here. A pair of members is compared in the methods that have both. The methods disagree on it if two put it in opposite orders, each by more than any stated margin, and it's otherwise too close to tell if one is within that margin. Signs are counted likewise. A percentage is null where the mean size is within the margin. Agreement between methods doesn't show that they're right.", "quantities": [{"quantity": "the level above the valence band, in eV", "methods_and_checks": ["DFT, in supercells of 120 to 224 sites, with the screened hybrid HSE06, r²SCAN with 1/ε∞ of exact exchange (DD-r²SCAN), the middle-range hybrid HISS and plain r²SCAN. Each has its own band edges and its own curves, along the line between the two charges' minima. A small v is a vacancy. HSE06's levels passed their lab check, missing 55 measured ones, mostly in Si, Ge and GaN, by 0.13 eV on average (10% of the gap), while HISS's and r²SCAN's failed it. HSE06's differences within a host missed by 0.14 eV, nearly their own mean size, its only three in oxides were about 0.4 eV too shallow, and no gate oxide or silicon nitride was checked."], "members": [{"member": "Li_Ga–Ti_Ga", "note": "It lies on site 2 of Ga's 2 kinds (6 O at a mean 2.00 Å in the crystal) and site 2 of Ga's 2 kinds (6 O at a mean 2.00 Å in the crystal). Its own record has further notes.", "HSE06": 1.17, "DD-r²SCAN": 1.99, "HISS": 1.82, "r²SCAN": 0.43}, {"member": "Ti_Ga–O_i", "note": "It lies on site 2 of Ga's 2 kinds (6 O at a mean 2.00 Å in the crystal). 0 is never the stable charge. Its own record has further notes.", "HSE06": 2.2, "DD-r²SCAN": 2.88, "HISS": 2.72, "r²SCAN": 1.44}], "agreement": {"margin": 0.03, "all methods": {"on_each_member's_sign": {"agree": 2, "disagree": 0}, "on_each_pair's_order": {"agree": 1, "disagree": 0}}, "DD-r²SCAN against HSE06": {"on_each_member's_sign": {"agree": 2, "disagree": 0}, "on_each_pair's_order": {"agree": 1, "disagree": 0}, "mean_difference": 0.75, "mean_absolute_difference_as_percent_of_the_mean_size": 44.5, "mean_absolute_difference_in_changes_between_members_as_percent_of_their_mean_size": 13.6}, "HISS against HSE06": {"on_each_member's_sign": {"agree": 2, "disagree": 0}, "on_each_pair's_order": {"agree": 1, "disagree": 0}, "mean_difference": 0.585, "mean_absolute_difference_as_percent_of_the_mean_size": 34.7, "mean_absolute_difference_in_changes_between_members_as_percent_of_their_mean_size": 12.6}, "r²SCAN against HSE06": {"on_each_member's_sign": {"agree": 2, "disagree": 0}, "on_each_pair's_order": {"agree": 1, "disagree": 0}, "mean_difference": -0.75, "mean_absolute_difference_as_percent_of_the_mean_size": 44.5, "mean_absolute_difference_in_changes_between_members_as_percent_of_their_mean_size": 1.9}}}, {"quantity": "the mean of the two charges' relaxation energies, in eV", "methods_and_checks": ["DFT, in supercells of 120 to 224 sites, with the screened hybrid HSE06, r²SCAN with 1/ε∞ of exact exchange (DD-r²SCAN), the middle-range hybrid HISS and plain r²SCAN. Each has its own band edges and its own curves, along the line between the two charges' minima. A small v is a vacancy. These missed their lab check: 20 in HSE06, mostly in GaN, were too large by 0.17 eV on average (53% of their mean), as an offset and not a factor, though changes within a host were good to 28%."], "members": [{"member": "Li_Ga–Ti_Ga", "note": "It lies on site 2 of Ga's 2 kinds (6 O at a mean 2.00 Å in the crystal) and site 2 of Ga's 2 kinds (6 O at a mean 2.00 Å in the crystal). Its own record has further notes. r²SCAN's rests on an extended curve.", "HSE06": 1.18, "DD-r²SCAN": 1.4, "HISS": 1.48, "r²SCAN": 0.62}, {"member": "Ti_Ga–O_i", "note": "It lies on site 2 of Ga's 2 kinds (6 O at a mean 2.00 Å in the crystal). 0 is never the stable charge. Its own record has further notes.", "HSE06": 1.82, "DD-r²SCAN": 1.96, "HISS": 2.01, "r²SCAN": 1.55}], "agreement": {"margin": 0.03, "all methods": {"on_each_member's_sign": {"agree": 2, "disagree": 0}, "on_each_pair's_order": {"agree": 1, "disagree": 0}}, "DD-r²SCAN against HSE06": {"on_each_member's_sign": {"agree": 2, "disagree": 0}, "on_each_pair's_order": {"agree": 1, "disagree": 0}, "mean_difference": 0.18, "mean_absolute_difference_as_percent_of_the_mean_size": 12.0, "mean_absolute_difference_in_changes_between_members_as_percent_of_their_mean_size": 12.5}, "HISS against HSE06": {"on_each_member's_sign": {"agree": 2, "disagree": 0}, "on_each_pair's_order": {"agree": 1, "disagree": 0}, "mean_difference": 0.245, "mean_absolute_difference_as_percent_of_the_mean_size": 16.3, "mean_absolute_difference_in_changes_between_members_as_percent_of_their_mean_size": 17.2}, "r²SCAN against HSE06": {"on_each_member's_sign": {"agree": 2, "disagree": 0}, "on_each_pair's_order": {"agree": 1, "disagree": 0}, "mean_difference": -0.415, "mean_absolute_difference_as_percent_of_the_mean_size": 27.7, "mean_absolute_difference_in_changes_between_members_as_percent_of_their_mean_size": 45.3}}}, {"quantity": "the classical barrier to capturing an electron, in eV, where the level is in the gap and the curves give one under 2.5", "methods_and_checks": ["DFT, in supercells of 120 to 224 sites, with the screened hybrid HSE06, r²SCAN with 1/ε∞ of exact exchange (DD-r²SCAN), the middle-range hybrid HISS and plain r²SCAN. Each has its own band edges and its own curves, along the line between the two charges' minima. A small v is a vacancy. These missed their lab check: half of 16 in HSE06 were 0.12 to 2.3 eV where the measured activation energy is under 0.09, so a high one doesn't show that the real capture is slow."], "members": [{"member": "Li_Ga–Ti_Ga", "note": "It lies on site 2 of Ga's 2 kinds (6 O at a mean 2.00 Å in the crystal) and site 2 of Ga's 2 kinds (6 O at a mean 2.00 Å in the crystal). Its own record has further notes."}, {"member": "Ti_Ga–O_i", "note": "It lies on site 2 of Ga's 2 kinds (6 O at a mean 2.00 Å in the crystal). 0 is never the stable charge. Its own record has further notes.", "HSE06": 0.01, "DD-r²SCAN": 0.04, "HISS": 0.02, "r²SCAN": 0.05}]}, {"quantity": "the classical barrier to capturing a hole, in eV, where the level is in the gap and the curves give one under 2.5", "methods_and_checks": ["DFT, in supercells of 120 to 224 sites, with the screened hybrid HSE06, r²SCAN with 1/ε∞ of exact exchange (DD-r²SCAN), the middle-range hybrid HISS and plain r²SCAN. Each has its own band edges and its own curves, along the line between the two charges' minima. A small v is a vacancy. These missed their lab check: half of 16 in HSE06 were 0.12 to 2.3 eV where the measured activation energy is under 0.09, so a high one doesn't show that the real capture is slow."], "members": [{"member": "Li_Ga–Ti_Ga", "note": "It lies on site 2 of Ga's 2 kinds (6 O at a mean 2.00 Å in the crystal) and site 2 of Ga's 2 kinds (6 O at a mean 2.00 Å in the crystal). Its own record has further notes. HSE06's, DD-r²SCAN's, HISS's and r²SCAN's rest on an extended curve.", "HSE06": 0.0, "HISS": 0.04, "r²SCAN": 0.0}, {"member": "Ti_Ga–O_i", "note": "It lies on site 2 of Ga's 2 kinds (6 O at a mean 2.00 Å in the crystal). 0 is never the stable charge. Its own record has further notes. HSE06's is 0.2 to 0.3, by where the extension begins. r²SCAN's rests on an extended curve.", "r²SCAN": 0.04}]}]}